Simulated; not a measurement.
{"formula": "Nb6RuAl", "space_group": "Pm-3", "property": "orbital make-up of the electronic states", "method": {"name": "r²SCAN, with Löwdin's projections of the states", "program": "our DFT code", "known_error": "In our tests on 61 crystals, our DFT code and VASP agreed within 0.05 eV on a centre and 1 point on a share nine times in ten, but another choice of orbitals often changes a share by 10 to 60% of itself, and typically moves a centre by 0.1 eV, or by 0.3 for an early metal's d and 0.7 for a metal's p."}, "notes": ["Our DFT code projects the states on free atoms' orbitals, made orthogonal by Löwdin's method, and our own script averages over energy, so counts and shares are approximate.", "A shell's centre is the mean energy of the middle 80% of its filled states, over all its element's atoms, and its marks are the means around their 10% and 90% points. Its count includes its share of the bonds, so a formally empty shell has one too.", "Energies are from the Fermi level, and states are counted down to −12 eV, or −17 for Nb 4d and Al 3p. A shell may have gaps between its marks, so its centre is a mean and needn't be a level. Weight in a distant band can pull a mark far out, and the centre too.", "Densities of states are of both spins, and are converged to about 5%, except beside narrow peaks and in dips. Those at the Fermi level are averaged over about 0.1 eV, so beside a steep edge they take in its tail.", "The rest of the states lies in shells that aren't named, such as most elements' outer s, or in no orbital, as between the atoms. Most metals' empty p shells aren't projected on, so their neighbours' counts and shares take in part of that weight."], "values": {"filled_shells": {"Nb 4d": {"electrons_per_atom": 4.2, "centre_eV": -2.12, "lower_mark_eV": -4.0, "upper_mark_eV": -0.6}, "Ru 4d": {"electrons_per_atom": 7.2, "centre_eV": -2.7, "lower_mark_eV": -4.0, "upper_mark_eV": -1.2}, "Al 3p": {"electrons_per_atom": 2.2, "centre_eV": -2.74, "lower_mark_eV": -4.5, "upper_mark_eV": -1.0}}, "states_at_the_fermi_level_per_eV_per_atom": 0.71, "mean_states_per_eV_per_atom_in_ranges_from_the_fermi_level": {"−1.5 to 0 eV": 1.0, "−0.3 to 0 eV": 0.59, "0 to 0.3 eV": 0.69, "0 to 1.5 eV": 0.8}, "shares_at_the_fermi_level_percent": {"Nb 4d": 81, "Ru 4d": 4, "Al 3p": 2, "the rest": 12}, "states_at_the_fermi_level_per_eV_per_atom_of_its_element": {"Nb 4d": 0.76, "Ru 4d": 0.25, "Al 3p": 0.14}}, "structure": {"cell": {"a": 5.157}, "sites": [["Nb", "6f", 0.2456, 0, 0.5], ["Ru", "1a", 0, 0, 0], ["Al", "1b", 0.5, 0.5, 0.5]], "relaxed_in": "r²SCAN", "starting_structure": "a calculated one from the Alexandria database"}, "ground_state": {"method": "r²SCAN", "program": "our DFT code", "energy_above_hull_meV_per_atom": 0, "magnetic_order": "none"}, "notes_on_the_results": {"notes": ["Within 1.5 eV of the Fermi level the density of states, per eV and atom and averaged over about 0.1 eV, is highest (1.53) at −1.00 eV. Within 1.5 eV of the Fermi level it is lowest (0.36) at +1.30 eV."]}, "run_times": {"this_property": ["Our DFT code, r²SCAN single point with density of states (8 atoms, 7×7×7 k-mesh, 13×13×13 k-mesh for the density of states): 21 s on 4 vCPUs (AMD EPYC)."]}}